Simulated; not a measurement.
{"title": "A matched pair for the selective deposition of Mo: Mo(CO)₆, with PhNMe₂ as the inhibitor, on Mo(110) and on Si₃N₄", "precursor": "Mo(CO)₆ [hexacarbonylmolybdenum]", "inhibitor": "PhNMe₂ [N,N-dimethylaniline]", "co-reactant": "H₂ [hydrogen]", "series": ["Selective deposition: Mo(CO)₆ [hexacarbonylmolybdenum], after each inhibitor, on two surfaces. The first is bare Mo(110), and the second is amorphous Si₃N₄ with 4.3 NH₂ and 4.3 NH per nm²"], "method": "Plane-wave PAW DFT, on periodic slabs. Learned potentials quenched any glass and proposed the poses and paths, and r²SCAN+rVV10 refined the lowest, so it gives the structures, bond lengths and charges. The other functionals' energies are single points on those structures, with hybrids only where the slab has a gap. A lower pose or path may exist, and only a few sorts of first reaction were searched. On a layer those were up to three sorts at what is left of the surface, and one attack on the inhibitor.", "known_errors": "Such calculations failed our test of whether they predict a measured selectivity. A kinetic rule, which we fixed beforehand, turned their energies into a call of growth on one surface, on the other, or with no selectivity. It was right for 22 of 50 published cases (44%), where always saying “no selectivity” is right for 25. Of the 25 selective cases it got 6 and had 3 backwards, and it called 9 of the other 25 selective. Where all the functionals agreed it was right for 19 of 38. On 24 further cases it got 11, as does that same guess. This tests the slabs, the energies and that rule together, and says nothing of any one energy's accuracy. The simpler comparisons of rates that are given here weren't tested themselves, and neither they nor the methods' agreement should be read as a forecast of whether or where a film grows. Each surface is one small, ideal patch, which is taken to stay as it is. A rate is that of the most reactive site that was found, however scarce, so a face with few such sites can seem as reactive as one with many. Steps, grain boundaries, dirt, later reactions, the precursor's decomposition in the gas and the growth of nuclei are left out, so a ratio of first steps' rates isn't a film's selectivity. This method's transition states missed our check against measurements: r²SCAN+rVV10 put 18 of 19, mostly of small molecules on silicon and metals, lower against the gas than experiments do, and was off by 0.38 eV on average (76% of their mean size, or 3.7 decades in a rate at 250 °C), and rev-vdW-DF2 by 0.30 eV (59%). A second check judged r²SCAN+rVV10's mean errors by pass marks that we fixed beforehand. Its measurements are mostly of small molecules, and its desorptions mostly of weakly bound ones, near 200 K. The 55 free-energy barriers to desorption from metals were 22% off, mostly too high, which passes, but is no better than guessing one value for all (rev-vdW-DF2 was 30% off, mostly too low, and misses). Without Au and Ag r²SCAN+rVV10's error is 32%, which would miss. The 31 on bare oxides and graphite were 18% off, which passes (rev-vdW-DF2 was 29% off, and misses). The 20 prefactors of desorption were 1.5 decades off, mostly too high, which only just passes, but is no better than guessing one value for all. The 16 free-energy barriers to a first reaction on metals were 26% off, mostly too low, which misses (rev-vdW-DF2 was 26% off, mostly too low, and misses). The 14 free-energy barriers to a layer's decomposition on metals were 51% off, mostly too high, which misses, and is no better than guessing one value for all (rev-vdW-DF2 was 50% off, and misses). The worst was four times too high, in a perfect layer that left its fragments no free site, and 3 more layers gave no value. The 10 chances that a precursor reacts at a collision were 4.2 decades off, too high in 8, which misses, and is no better than guessing one value for all (rev-vdW-DF2 was 4.0 decades off, too high in 8, and misses). About half of those references are our estimates from the dose that saturates a face, whereas the calculation is for its best site. The 12 chances that H₂ or CH₄ reacts at a collision with a metal were 1.6 decades off, too high in 12, which passes (rev-vdW-DF2 was 1.0 decades off, too high in 10, and passes). The 43 full layers' densities were 27% off, which misses. On metals the outcome was right for 42 of 43 molecules that react on heating, and 18 of 27 that leave whole, which misses. Another 5 of its slowest cases hadn't ended. No rate was checked for a precursor of Mo, Ru or Hf, on a native oxide, or for any precursor on a layer. The Si₃N₄ slab isn't in its lowest form. The values here count from the slab as it was prepared, unless they say otherwise.", "definitions": "Energies are electronic ones, in eV, with no zero-point term. A binding energy, a top and a reaction energy count from the surface and the molecule apart, and are negative where they lie lower. A reaction's top is its highest saddle, or what stands in for one, and its products may lie higher still. Its barrier is that top above the whole molecule's bound state, as it's given. No barrier was searched between that state and the gas or a path's start, so the desorption barrier is taken as the binding's size. A reaction's values are those of the site where its path was followed, and its product may lie lower at another. A table of the fastest reaction's rates takes each method's own fastest at each temperature. But on a layer each reaction's way in from the gas was followed too, and gives the top where it's the harder step. A layer's loss counts from the intact layer, with any co-reactant apart. It's that of one of the better-held molecules, so a weaker one may go sooner, and the last ones later. A method that has no value for it is given r²SCAN+rVV10's in the fates. Those and the uptakes are a freshly dosed layer's, before any co-reactant. A star marks what is bound to the surface, and ·H a molecule or ligand that has taken up a hydrogen.", "rates": {"about": "Rates are by transition-state theory, from each named method's energies on r²SCAN+rVV10's structures, with a value for each temperature. The spread is the range of the methods' logarithms. rev-vdW-DF2 and optB88-vdW are close kin, so their agreement shows little. Gases are ideal, with their translation, rigid rotation, symmetry number and spin. Calculated vibrations are r²SCAN+rVV10's harmonic ones, of the whole molecule and of the surface's light atoms that it engages. A small imaginary one counts as real, and any under 50 cm⁻¹ is raised to that. Estimated vibrations come from a rule of ours, which turns a gas's rigid motions into soft vibrations and is fitted to calculated ones, so their prefactors are only typical ones. On 919 calculated states, most of them outside that fit, it misses the free energy's thermal part by 12% on average (about 13-fold in a rate at 280 °C), and by far more with bulky ligands, so it's shifted to match a like calculated state where there is one. For a bulky precursor that is bonded or reacting on an insulator's layer, that shift instead comes from fits of ours to how tightly its structure is held, made on about 4,000 calculated states. With each face left out in turn, they miss those states' thermal part by 5% on average (about threefold in a rate at 250 °C). They're less sure in the most crowded states, and at a top that is no saddle. On a conductor's layer the same fits are used, and are less sure, since they were made on insulators. They're corrected there by half of their mean miss on the clean face, for that precursor or else for others. Every site is taken to cover 0.2 nm², to match the calculated one, to ignore its neighbours and to trap each molecule that strikes it while it's empty. Desorption follows from that by detailed balance. “At once” marks a constant over kT/h, about 10¹³ s⁻¹, where this theory fails and no spread is given. A reaction's rate is how fast an unreacted site is converted for good, if that were its only reaction. A product can fall back until its by-product leaves, or until a further step uses it up, which is assumed to take a second. Only the time that a site spends unreacted is counted, so a rate can exceed that step's. A layer's group that leaves as a molecule counts as lost only once it's in the gas. An H atom that splits off an arriving molecule on a metal is assumed not to return. The rate includes the wait for a molecule, so it can't exceed the collisions, and methods that all reach that limit may still differ on the barrier. Tunnelling, other conformers and a weakly bound molecule's free gliding are left out, so the spread isn't the whole error. These are single steps on an ideal face, and not rates of growth.", "celsius": [150, 250, 350], "pressures_Pa": {"precursor": 10, "inhibitor": 100, "co-reactant": 100}}, "surfaces": {"Mo(110)": {"is": "bare Mo(110)", "work_function_eV": {"r²SCAN+rVV10": 4.74}}, "Si₃N₄": {"is": "amorphous Si₃N₄ with 4.3 NH₂ and 4.3 NH per nm²", "note": "This is one patch of 1.2 nm² of one glass, whose sites differ from each other and from other patches'. Its top has tetrahedra that share an edge, which may be unusually reactive.", "slab's_band_edges_from_the_vacuum_eV": {"r²SCAN+rVV10": {"highest_filled": -4.53, "lowest_empty": -0.76}, "HSE06-D3(BJ)": {"highest_filled": -5.15, "lowest_empty": -0.75}}}}, "precursor_on_the_clean_surfaces": {"Mo(110)": {"cell": "1.12 nm², 64 atoms before the gas, 3×3 k-points and 540 eV", "doubts": ["Some of these results are doubtful; see the notes after them."], "whole_molecule": {"held_by": "9 bonds between its C and the face's Mo, 4 bonds between its Mo and the face's Mo and 5 bonds between its O and the face's Mo", "shortest_distances_Å": {"its C to the face's Mo": 2.02, "its Mo to the face's Mo": 2.69, "its O to the face's Mo": 2.12}, "its_most_stretched_bond": "Mo–C, by 22%", "bader_charge_of_the_bound_molecule_e": -3.18, "binding_energy_eV": {"r²SCAN+rVV10": -5.35, "rev-vdW-DF2": -4.77, "optB88-vdW": -4.51, "spread": "0.84 eV (16%)"}, "vibrations": "calculated", "desorption": {"log10_prefactor_per_second_at_250_C": 20.0, "log10_rate_constant_per_second": {"r²SCAN+rVV10": [-44.3, -32.0, -23.7], "rev-vdW-DF2": [-37.4, -26.4, -19.0], "optB88-vdW": [-34.3, -23.9, -16.9], "spread": [10.0, 8.1, 6.8]}}}, "fastest_reaction_by_r²SCAN+rVV10_at_250_C": {"equation": "Mo(CO)₆ → Mo(CO)₅* + CO*", "doubts": ["Some of these results are doubtful; see the notes after them."], "sort": "scission of its Mo–CO bond", "lengths_at_its_top_Å": {"Mo–C, parting": 2.7}, "bader_charge_of_the_gas's_atoms_at_its_end_e": -3.06, "barrier_eV": {"r²SCAN+rVV10": 0.04, "rev-vdW-DF2": 0.15, "optB88-vdW": 0.19, "spread": "0.15 eV"}, "top_eV": {"r²SCAN+rVV10": -5.31, "rev-vdW-DF2": -4.62, "optB88-vdW": -4.32, "spread": "0.99 eV (19%)"}, "reaction_energy_eV": {"r²SCAN+rVV10": -5.92, "rev-vdW-DF2": -5.3, "optB88-vdW": -5.03, "spread": "0.89 eV (15%)"}, "vibrations": "calculated", "log10_prefactor_per_second_at_250_C": 12.5, "notes_on_the_results": {"doubts": ["One of its bonds parts where no saddle was located, so its saddle is that of another stage.", "Its reaction energy is that of a lower form of the product, to which no way was calculated."]}}, "log10_rate_of_the_fastest_reaction_per_site_per_second": {"r²SCAN+rVV10": [4.2, 4.1, 4.1], "rev-vdW-DF2": [4.2, 4.1, 4.1], "optB88-vdW": [4.2, 4.1, 4.1], "spread": [0.0, 0.0, 0.0]}, "notes_on_the_results": {"doubts": ["The bound molecule has a bond far longer than in the gas (Mo–C, by 22%), so it's only loosely called whole."]}}, "Si₃N₄": {"cell": "1.16 nm², 105 atoms before the gas, 1×1 k-points and 540 eV", "whole_molecule": {"held_by": "1 hydrogen bond between its O and the face's H", "shortest_distances_Å": {"its O to the face's H": 2.25}, "bader_charge_of_the_bound_molecule_e": -0.04, "binding_energy_eV": {"r²SCAN+rVV10": -0.55, "rev-vdW-DF2": -0.41, "optB88-vdW": -0.62, "HSE06-D3(BJ)": -0.67, "ωB97M-V": -0.6, "spread": "0.26 eV (47%)"}, "vibrations": "calculated", "desorption": {"log10_prefactor_per_second_at_250_C": 16.8, "log10_rate_constant_per_second": {"r²SCAN+rVV10": [11.6, 12.6, "at once"], "rev-vdW-DF2": ["at once", "at once", "at once"], "optB88-vdW": [10.7, 11.9, 12.7], "HSE06-D3(BJ)": [10.1, 11.4, 12.3], "ωB97M-V": [10.9, 12.1, 12.8]}}}, "fastest_reaction_by_r²SCAN+rVV10_at_250_C": {"equation": "Mo(CO)₆ → Mo(CO)₅* + CO", "sort": "loss of its CO to the gas", "lengths_at_its_top_Å": {"Mo–C, parting": 2.66, "Mo–N, forming": 2.89}, "barrier_eV": {"r²SCAN+rVV10": 1.09, "rev-vdW-DF2": 1.07, "optB88-vdW": 1.05, "HSE06-D3(BJ)": 1.16, "ωB97M-V": 1.17, "spread": "0.12 eV (11%)"}, "top_eV": {"r²SCAN+rVV10": 0.54, "rev-vdW-DF2": 0.66, "optB88-vdW": 0.43, "HSE06-D3(BJ)": 0.49, "ωB97M-V": 0.57, "spread": "0.23 eV (43%)"}, "reaction_energy_with_the_by_product_in_the_gas_eV": {"r²SCAN+rVV10": -0.04, "rev-vdW-DF2": 0.04, "optB88-vdW": -0.15, "HSE06-D3(BJ)": -0.2, "ωB97M-V": -0.19, "spread": "0.24 eV"}, "desorption_barrier_of_the_by_product_eV": {"rev-vdW-DF2": 0.29, "optB88-vdW": 0.37, "HSE06-D3(BJ)": 0.35}, "vibrations": "calculated", "log10_prefactor_per_second_at_250_C": 12.6}, "log10_rate_of_the_fastest_reaction_per_site_per_second": {"r²SCAN+rVV10": [-7.6, -6.2, -5.2], "rev-vdW-DF2": [-9.0, -7.4, -6.2], "optB88-vdW": [-6.2, -5.1, -4.3], "HSE06-D3(BJ)": [-6.9, -5.7, -4.8], "ωB97M-V": [-7.9, -6.4, -5.4], "spread": [2.8, 2.3, 1.9]}, "other_reactions": [{"equation": "Mo(CO)₆ → MoC₆O₆(NH₂)*, with what it took from the face in brackets", "doubts": ["Some of these results are doubtful; see the notes after them."], "r²SCAN+rVV10": {"top_eV": 1.0, "reaction_energy_eV": -0.6}, "notes_on_the_results": {"doubts": ["Its reaction energy is that of a lower form of the product, to which no way was calculated."]}}]}}, "inhibitor_on_the_clean_surfaces": {"Mo(110)": {"cell": "1.12 nm², 64 atoms before the gas, 3×3 k-points and 510 eV", "whole_molecule": {"held_by": "9 bonds between its C and the face's Mo and 1 bond between its N and the face's Mo", "shortest_distances_Å": {"its C to the face's Mo": 2.2, "its N to the face's Mo": 2.35}, "its_most_stretched_bond": "C–C, by 6%", "bader_charge_of_the_bound_molecule_e": -1.02, "binding_energy_eV": {"r²SCAN+rVV10": -3.58, "rev-vdW-DF2": -3.22, "optB88-vdW": -3.03, "spread": "0.55 eV (15%)"}, "vibrations": "calculated", "desorption": {"log10_prefactor_per_second_at_250_C": 20.2, "log10_rate_constant_per_second": {"r²SCAN+rVV10": [-22.7, -14.5, -9.0], "rev-vdW-DF2": [-18.6, -11.1], "optB88-vdW": [-16.3, -9.3, -4.6]}}}, "fastest_reaction_by_r²SCAN+rVV10_at_250_C": {"equation": "PhNMe₂ → C₈H₁₀N* + H*, by C–H scission", "sort": "scission of one of its C–H bonds", "lengths_at_its_top_Å": {"C–H, parting": 1.46}, "bader_charge_of_the_gas's_atoms_at_its_end_e": -1.91, "barrier_eV": {"r²SCAN+rVV10": 0.87, "rev-vdW-DF2": 0.88, "optB88-vdW": 1.0, "spread": "0.13 eV (15%)"}, "top_eV": {"r²SCAN+rVV10": -2.71, "rev-vdW-DF2": -2.34, "optB88-vdW": -2.04, "spread": "0.67 eV (25%)"}, "reaction_energy_eV": {"r²SCAN+rVV10": -4.28, "rev-vdW-DF2": -3.83, "optB88-vdW": -3.53, "spread": "0.75 eV (18%)"}, "vibrations": "calculated", "log10_prefactor_per_second_at_250_C": 13.4}, "log10_rate_of_the_fastest_reaction_per_site_per_second": {"r²SCAN+rVV10": [4.8, 5.3, 5.3], "rev-vdW-DF2": [5.3, 5.3], "optB88-vdW": [3.4, 5.0, 5.3]}}, "Si₃N₄": {"cell": "1.16 nm², 105 atoms before the gas, 1×1 k-points and 510 eV", "whole_molecule": {"held_by": "no bond or hydrogen bond, going by distances", "shortest_distances_Å": {"its H to the face's H": 2.02}, "bader_charge_of_the_bound_molecule_e": -0.02, "binding_energy_eV": {"r²SCAN+rVV10": -0.8, "rev-vdW-DF2": -0.71, "optB88-vdW": -0.93, "HSE06-D3(BJ)": -0.9, "ωB97M-V": -0.9, "spread": "0.22 eV (28%)"}, "vibrations": "calculated", "desorption": {"log10_prefactor_per_second_at_250_C": 17.5, "log10_rate_constant_per_second": {"r²SCAN+rVV10": [9.3, 10.9, 11.9], "rev-vdW-DF2": [10.3, 11.7, 12.6], "optB88-vdW": [7.7, 9.6, 10.8], "HSE06-D3(BJ)": [8.1, 9.9, 11.1], "ωB97M-V": [8.1, 9.9, 11.1], "spread": [2.6, 2.1, 1.8]}}}, "reactions": "None was found, of the sorts that are searched."}}, "inhibitor_layers": {"Mo(110)": {"form": "a layer of C₈H₁₀N from PhNMe₂, held by C–Mo and N–Mo bonds (PhNMe₂ → C₈H₁₀N* + ½ H₂)", "doubts": ["Some of these results are doubtful; see the notes after them."], "molecules_in_the_cell": 3, "molecules_per_nm2": 2.0, "height_Å": 4.3, "bonds_to_the_face": {"C–Mo": {"for_each_molecule": 12.0, "mean_Å": 2.43}, "N–Mo": {"for_each_molecule": 1.0, "mean_Å": 2.24}}, "share_of_the_face_hidden_from_above": 0.91, "widest_opening_from_above_Å": 1.5, "widest_opening_with_one_missing_Å": 5.2, "energy_of_adding_the_first_eV": {"r²SCAN+rVV10": -3.55, "rev-vdW-DF2": -3.26, "optB88-vdW": -2.99, "spread": "0.56 eV (16%)"}, "loss_by_H₂": {"equation": "C₈H₁₀N* + H₂ → PhNMe₂ + H*", "doubts": ["Some of these results are doubtful; see the notes after them."], "top_eV": {"r²SCAN+rVV10": 0.43, "rev-vdW-DF2": 0.51, "optB88-vdW": 0.59, "spread": "0.16 eV (37%)"}, "note": "In r²SCAN+rVV10 its top is crossed far faster than this, and the rate is set by the escape of what leaves.", "reaction_energy_with_the_by_product_adsorbed_eV": {"r²SCAN+rVV10": -0.57, "rev-vdW-DF2": -0.46, "optB88-vdW": -0.51, "spread": "0.11 eV (19%)"}, "reaction_energy_with_the_by_product_in_the_gas_eV": {"r²SCAN+rVV10": 2.26, "rev-vdW-DF2": 2.03, "optB88-vdW": 1.84, "spread": "0.42 eV (19%)"}, "vibrations": "calculated", "log10_rate_per_molecule_per_second": {"r²SCAN+rVV10": [-26.3, -17.3, -11.3], "rev-vdW-DF2": [-21.3, -13.3, -8.1], "optB88-vdW": [-18.2, -10.8, -6.3], "spread": [8.1, 6.5, 5.0]}, "notes_on_the_results": {"doubts": ["Its path passes through a minimum at -1.44 eV in r²SCAN+rVV10, and its rate includes the wait there, with another state's vibrations standing in for that minimum's.", "The layer is crowded, in that its weakest molecule gains 0.8 eV less than a lone one in r²SCAN+rVV10. Any one molecule's loss can relieve that, so a fast loss may only thin the layer."]}}, "notes_on_the_results": {"doubts": ["The program warned of the cell with 4 molecules (density in vacuum)."]}}, "Si₃N₄": {"no_layer": "No layer was built, since by r²SCAN+rVV10 the whole molecule leaves within a second even at 100 °C, and no reaction that was found would leave a lasting product within an hour at 1 kPa and up to 400 °C."}}, "precursor_on_a_full_layer": {"Mo(110)": {"cell": "1.54 nm², with 145 atoms in the slab and its layer, 2×2 k-points and a cutoff of 540 eV", "not_searched": ["No attack on the inhibitor was searched, since none of the usual sorts suits it and this precursor."], "whole_molecule": {"held_by": "no bond or hydrogen bond, going by distances", "shortest_distances_Å": {"its O to an inhibitor's H": 2.4}, "height_of_its_Mo_above_the_undisturbed_layer's_highest_heavy_atom_Å": 2.6, "bader_charge_of_the_bound_molecule_e": -0.12, "binding_energy_eV": {"r²SCAN+rVV10": -0.62, "rev-vdW-DF2": -0.5, "optB88-vdW": -0.71, "spread": "0.21 eV (34%)"}, "vibrations": "estimated", "desorption": {"log10_prefactor_per_second_at_250_C": 16.4, "log10_rate_constant_per_second": {"r²SCAN+rVV10": [10.4, 11.5, 12.3], "rev-vdW-DF2": [11.8, 12.7, "at once"], "optB88-vdW": [9.3, 10.7, 11.6], "spread": [2.5, 2.0, null]}}}, "fastest_reaction_by_r²SCAN+rVV10_at_250_C": {"doubts": ["Some of these results are doubtful; see the notes after them."], "sort": "scission of its Mo–CO bond", "lengths_at_its_top_Å": {"Mo–C, parting": 2.39}, "barrier_eV": {"rev-vdW-DF2": 0.54, "optB88-vdW": 0.69}, "top_eV": {"r²SCAN+rVV10": -0.3, "rev-vdW-DF2": 0.04, "optB88-vdW": -0.02, "spread": "0.34 eV (113%)"}, "vibrations": "estimated", "log10_prefactor_per_second_at_250_C": 9.6, "notes_on_the_results": {"doubts": ["A constrained structure stands in for its transition state, so its rate is rough.", "Its top is a structure with its reacting bonds held near the proposed lengths, since DFT's own scan from there met no smooth crest (a tenth of such scans rose by over 0.2 eV and then fell).", "Other bonds changed too, or an inhibitor was pushed up, and the energies include that."]}}, "log10_rate_of_the_fastest_reaction_per_site_per_second": {"r²SCAN+rVV10": [0.6, -0.1, -0.5], "rev-vdW-DF2": [-3.4, -3.3, -3.2], "optB88-vdW": [-2.6, -2.7, -2.7], "spread": [4.0, 3.2, 2.7]}}}, "precursor_on_a_layer_with_one_molecule_missing": {"Mo(110)": {"cell": "1.54 nm², with 126 atoms in the slab and its layer, 2×2 k-points and a cutoff of 540 eV", "doubts": ["Some of these results are doubtful; see the notes after them."], "not_searched": ["No further reaction was searched, since in the learned potential the precursor reacts freely with the face itself."], "whole_molecule": {"held_by": "bonding of its C to the face's Mo, bonding of its O to the face's Mo and bonding of its Mo to the face's Mo", "shortest_distances_Å": {"its C to the face's Mo": 2.11}, "height_of_its_Mo_above_the_undisturbed_layer's_highest_heavy_atom_Å": -0.7, "bader_charge_of_the_bound_molecule_e": -3.52, "binding_energy_eV": {"r²SCAN+rVV10": -5.54, "rev-vdW-DF2": -5.01, "optB88-vdW": -4.8, "spread": "0.74 eV (13%)"}, "vibrations": "estimated", "desorption": {"log10_prefactor_per_second_at_250_C": 19.9, "log10_rate_constant_per_second": {"r²SCAN+rVV10": [-45.6, -33.0, -24.6], "rev-vdW-DF2": [-39.2, -27.9, -20.2], "optB88-vdW": [-36.8, -25.9, -18.6], "spread": [8.8, 7.1, 6.0]}}}, "fastest_reaction_by_r²SCAN+rVV10_at_250_C": {"equation": "Mo(CO)₆ → Mo(CO)₅* + CO*", "doubts": ["Some of these results are doubtful; see the notes after them."], "sort": "scission of its Mo–CO bond", "lengths_at_its_top_Å": {"Mo–C, parting": 3.09}, "barrier_eV": {"r²SCAN+rVV10": 0.22, "optB88-vdW": 0.31}, "top_eV": {"r²SCAN+rVV10": -5.32, "rev-vdW-DF2": -4.68, "optB88-vdW": -4.49, "spread": "0.83 eV (16%)"}, "reaction_energy_eV": {"r²SCAN+rVV10": -5.8, "rev-vdW-DF2": -5.17, "optB88-vdW": -4.96, "spread": "0.84 eV (14%)"}, "vibrations": "estimated", "log10_prefactor_per_second_at_250_C": 12.7, "notes_on_the_results": {"doubts": ["By r²SCAN+rVV10 at 250 °C its product mostly falls back, so its rate rests on the assumed further step, and would be higher if that is quicker, as when its parts move apart on the metal or one of them desorbs.", "Its saddle wasn't followed down to the reactants and the products."]}}, "notes_on_the_results": {"doubts": ["It counts as whole here, but has taken so much charge from the surface that it has all but reacted."]}}}, "comparison": {"about": "These are calculated steps on ideal slabs, and no forecast of whether or where a film grows, even where the methods agree. A rule that we built on such steps called 22 of 50 published cases of selective deposition rightly (44%), where always saying “no selectivity” gets 25. What follows comes from the same states as the rates above. The precursor's uptake is how often an empty site gains it for at least a second. Where the bound molecule stays that long, every collision is assumed to count, less any that a calculated saddle before that state turns back. Otherwise it's the collisions times the chance of its likeliest reaction that leaves its central atom there. It has a range where a product can fall back or carry that atom off, or where the whole molecule, if it ignored its neighbours, would fill most sites but leaves within a second, as the further step that uses that state up takes a second or no time. Where r²SCAN+rVV10 has a by-product leave within that second, its calculated exit is the further step, and gives no range. By our own criterion the inhibitor stays where a lone molecule takes the layer's form within 100 s at 100 Pa, and then can't return to the gas within a second. A form that loses an H to a metal, or an acidic one to a bare metallic nitride's N or a metal's adsorbed O (whose hop to the metal is assumed), stays instead unless it's over 0.2 eV uphill in free energy, with that H adsorbed or gone as H₂ at 0.1 Pa, and always where we lack the H's energy. The layer is then taken to be complete, unless heat removes one of its molecules, or takes one over the top of a scission on a metal (other than a β hydrogen's), within a second, which may only thin it, and the precursor then has no rate. Nor has it where a form that wouldn't last crosses such a top, or loses one of two fragments other than H, sooner than it returns to the gas. Otherwise, where no form stays the surface is taken to be clean, though a few molecules may still break there, and where only another form does, whose layer wasn't calculated, the precursor has no rate. A layer is full by our own cut-off on what a further molecule gains, and a missing molecule's site is as it was before the inhibitor came. Further bonds, cross-links and reactions of a molecule's leftover ligands are left out, and only a few sorts of loss were searched. A form that has given off a by-product is assumed not to return, though on a hydroxylated oxide it might, by taking a neighbouring OH's proton.", "the_inhibitor's_fate": {"Mo(110)": {"note": "These leave out its decomposition, which has no calculated rate.", "r²SCAN+rVV10": ["stays unless it decomposes", "stays unless it decomposes", "stays unless it decomposes"], "rev-vdW-DF2": ["stays unless it decomposes", "stays unless it decomposes", "stays unless it decomposes"], "optB88-vdW": ["stays unless it decomposes", "stays unless it decomposes", "stays unless it decomposes"]}, "Si₃N₄": {"r²SCAN+rVV10": ["doesn't stay", "doesn't stay", "doesn't stay"], "rev-vdW-DF2": ["doesn't stay", "doesn't stay", "doesn't stay"], "optB88-vdW": ["doesn't stay", "doesn't stay", "doesn't stay"], "HSE06-D3(BJ)": ["doesn't stay", "doesn't stay", "doesn't stay"], "ωB97M-V": ["doesn't stay", "doesn't stay", "doesn't stay"]}}, "log10_of_the_precursor's_uptake_on_Mo(110)_over_that_on_Si₃N₄": {"without the inhibitor": {"r²SCAN+rVV10": [11.8, 10.3, 9.3], "rev-vdW-DF2": [13.2, 11.5, 10.3], "optB88-vdW": [10.4, 9.2, 8.4], "spread": [2.8, 2.3, 1.9]}}, "at_250_C": {"the inhibitor": "By r²SCAN+rVV10, on Mo(110) the inhibitor stays unless it decomposes, and on Si₃N₄ it doesn't stay. On Mo(110) no rate is given for the layer's loss by heat. The film's own surface is like Mo(110), so in this model further doses of the inhibitor would fare on the film as they do there.", "without the inhibitor": "By r²SCAN+rVV10, on Mo(110) the precursor binds by 5.4 eV and stays, and is assumed to be taken up at every collision, which is an upper limit, as any barrier on its way in is left out. On Mo(110) its bound state already has a bond far longer than in the gas, and so is partly reacted. On Si₃N₄ the precursor is taken up by reacting (Mo(CO)₆ → Mo(CO)₅* + CO), at about 10^-6 s⁻¹. Its calculated uptake is at least tenfold faster on Mo(110) by all 3 methods."}}, "run_times": {"about": "Measured hours of all the calculations that this pair draws on, most of which other records share. A card is a GPU.", "programs": ["dft", "dft", "PET-MAD-S 1.6.0", "simple-dftd3 1.7"], "r²SCAN+rVV10": {"core_hours": 1093.56}, "rev-vdW-DF2": {"core_hours": 106.18}, "optB88-vdW": {"core_hours": 126.8}, "HSE06-D3(BJ)": {"core_hours": 0.03, "card_hours": 0.06}, "ωB97M-V": {"core_hours": 0.08, "card_hours": 0.1}, "searches, and other runs": {"core_hours": 262.33, "card_hours": 0.11}}}